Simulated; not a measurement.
{"formula": "Pd5Pt2Cu4", "space_group": "C2/m", "property": "electric field gradients and quadrupole couplings", "method": {"name": "r²SCAN", "program": "our DFT code", "known_error": "These runs use's own PAW data, which differ from the ground state's."}, "notes": ["The gradients are for atoms at rest. Vzz is the tensor's principal value of largest size. A coupling is the size of eQVzz/h, for the isotope's tabulated quadrupole moment Q (Stone, IAEA, INDC(NDS)-0833, 2021). A site's number counts its element's sites in the structure's order.", "Spin–orbit coupling is left out, which can move the gradients at and beside Pt. In our tests it moved some heavy elements' by next to nothing, and Bi's in Bi₂Se₃ by over half.", "We haven't compared a gradient at Pt with measurement, so the known error doesn't cover it."], "values": {"sites": {"Pd1": {"Vzz_1e21_V_per_m2": 1.68, "asymmetry": 0.53, "isotope": "105Pd", "quadrupole_coupling_size_MHz": 26.8, "highest_NQR_line_MHz": 7.67}, "Pd2": {"Vzz_1e21_V_per_m2": -0.94, "asymmetry": 0.42, "isotope": "105Pd", "quadrupole_coupling_size_MHz": 15.0, "highest_NQR_line_MHz": 4.34}, "Pd3": {"Vzz_1e21_V_per_m2": -2.12, "asymmetry": 0.22, "isotope": "105Pd", "quadrupole_coupling_size_MHz": 33.8, "highest_NQR_line_MHz": 10.1}, "Pt": {"Vzz_1e21_V_per_m2": -1.99, "asymmetry": 0.35, "Vzz_axis": "at 52° to its shortest bond (to Cu)"}, "Cu1": {"Vzz_1e21_V_per_m2": 0.87, "asymmetry": 0.38, "isotope": "63Cu", "quadrupole_coupling_size_MHz": 4.65, "highest_NQR_line_MHz": 2.38}, "Cu2": {"Vzz_1e21_V_per_m2": 1.35, "asymmetry": 0.11, "isotope": "63Cu", "quadrupole_coupling_size_MHz": 7.16, "highest_NQR_line_MHz": 3.59}}}, "structure": {"cell": {"a": 8.55, "b": 3.85, "c": 9.556, "beta": 104.3}, "sites": [["Pd", "2a", 0, 0, 0], ["Pd", "4i", 0.2751, 0, 0.9061], ["Pd", "4i", 0.3604, 0, 0.5509], ["Pt", "4i", 0.0835, 0, 0.6425], ["Cu", "4i", 0.1879, 0, 0.2707], ["Cu", "4i", 0.4533, 0, 0.1804]], "relaxed_in": "r²SCAN", "starting_structure": "a calculated one from the Alexandria database"}, "ground_state": {"method": "r²SCAN", "program": "our DFT code", "energy_above_hull_meV_per_atom": 30, "magnetic_order": "none"}, "notes_on_the_results": {"notes": ["By Löwdin's projections in our DFT code, Pt's d orbitals hold 9.11 electrons, and dxy + dx²−y² − (dxz + dyz)/2 − dz² is −0.05, with z along the axis of Vzz. These counts move charge from anions to cations, so they compare only between sites with like neighbours, and to about 0.03 electron. A positive imbalance makes Vzz more positive, but uneven p orbitals, which aren't counted, often outweigh it.", "The gradient at Pd1, Pd2, Pd3 and Pt is what is left of large parts that cancel. In our repeats of gradients over 0.3 × 10²¹ V/m² that passed our other checks, our DFT code's and VASP's sizes differed by over a quarter at 3 of 36 sites of Pd.", "At Pd1, Pd2, Pd3, Cu1 and Cu2, a coarser mesh of k-points may change the gradient by up to a quarter, or by 0.04 × 10²¹ V/m² where it is small."]}, "run_times": {"this_property": ["Our DFT code, r²SCAN single point with electric field gradients (11 atoms, 1,440 k-points): 61 s on 16 vCPUs (Intel Xeon).", "Our DFT code, r²SCAN single point with electric field gradients on a coarser k-mesh as a check (11 atoms, 588 k-points): 79 s on 4 vCPUs (Intel Xeon).", "Our DFT code, r²SCAN single point (11 atoms, 588 k-points): 21 s on 16 vCPUs (AMD EPYC).", "Together these used 27 vCPU-minutes."]}}